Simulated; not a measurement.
{"formula": "KNa2RhF6", "space_group": "P2_1/c", "property": "refractive index and optical absorption", "method": {"name": "r²SCAN by independent particles, moved to HSE06's gap, without excitons, local fields, phonons or spin–orbit coupling", "program": "dft", "known_error": "In our tests on 54 crystals with direct gaps over 1.2 eV, it missed the refractive index measured below the gap by 3% on average, while Abbe numbers were about a quarter too high, and absorption near the edge was often only half the measured."}, "notes": ["If this gap lies between the filled and the empty d levels of Rh, excitations within that shell can absorb light far below it.", "The onsets share the error of HSE06's gap. In our tests on 13 compounds of Ru, Rh or Os without moments, to which it gave under 2.3 eV, HSE06's gap was always wider than the measured one, by 0.35 eV on average.", "Coordinates of k are in the reciprocal axes of the conventional cell.", "The remaining notes are on the crystal's structure and ground state.", "In our tests on compounds of Rh, Ir, Pd, Pt or Au with oxygen or a halogen, the gap in r²SCAN was typically 30 to 50% narrower than HSE06's, which may itself be too wide."], "caution": "Some of these results are doubtful; see the notes after them.", "values": {"refractive_index_at_long_wavelengths": 1.48, "electronic_permittivity": 2.19, "refractive_index_at_589_nm": 1.49, "birefringence_at_long_wavelengths": 0.009, "birefringence_at_589_nm": 0.009, "abbe_number": 58, "onset_of_direct_absorption_at_1_per_μm_eV": 4.76, "onset_above_band_gap_eV": 0.04, "onset_of_direct_absorption_at_10_per_μm_eV": 7.9, "direct_absorption_at_589_nm_per_μm": 0, "efficiency_of_an_ideal_solar_cell_0.5_μm_thick_by_direct_absorption_percent": 0.0}, "structure": {"cell": {"a": 5.689, "b": 6.144, "c": 9.92, "beta": 124.03}, "sites": [["K", "2a", 0, 0, 0], ["Na", "4e", 0.2135, 0.0272, 0.7155], ["Rh", "2d", 0.5, 0, 0.5], ["F", "4e", 0.1762, 0.1488, 0.481], ["F", "4e", 0.2235, 0.7372, 0.8681], ["F", "4e", 0.4359, 0.1437, 0.3017]], "relaxed_in": "r²SCAN", "starting_structure": "a calculated one from the Alexandria database"}, "ground_state": {"method": "r²SCAN", "program": "dft", "energy_above_hull_meV_per_atom": 43, "magnetic_order": "none"}, "notes_on_the_results": {"notes": ["Every transition is moved up by 1.92 eV, which makes the least direct gap 4.75 eV, as in HSE06. The band gap in HSE06 is 4.72 eV, and without phonons nothing is absorbed between the two.", "The transition across r²SCAN's least direct gap, at the zone-boundary point k = (0.5, 0, 0), is forbidden or nearly so: its Kane energy 2|p|²/m is under 0.01 eV. No transition at that point up to 3.0 eV higher has a mean Kane energy of 1 eV.", "The polarisations' onsets lie close together: their spread, from where one reaches 1 per μm to where all do, is 0.02 eV.", "Up to 12 eV, the mean ε₂, smoothed by 0.1 eV, has peaks of 3.7 at 8.4 eV and 5.2 at 9.4 eV.", "Spin–orbit coupling, which is left out, narrows the band gap by 0.10 eV, and may move the onsets by as much."]}, "run_times": {"this_property": ["HSE06 single point with band energies (20 atoms, 36 k-points, bands at 8 k-points): 37 s on 16 vCPUs (Intel Xeon).", "r²SCAN single point with independent-particle optics (20 atoms, 60 k-points, 158 bands, k·p interpolation between the k-points): 1.8 min on 4 vCPUs (Intel Xeon).", "r²SCAN single point with independent-particle optics (20 atoms, 60 k-points, 1 k-point for the optics, 42 empty bands): 38 s on 4 vCPUs (Intel Xeon).", "Together these used 20 vCPU-minutes."]}}